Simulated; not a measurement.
{"formula": "HfTiFe2Ir2Al2", "space_group": "P-4m2", "property": "elastic stiffness", "method": {"name": "r²SCAN, from the stresses under strains of about 1% with the atoms relaxed, at 0 K", "program": "dft", "known_error": "In our tests of r²SCAN on semiconductors and insulators without moments, the bulk modulus was typically 6% from the measured one (167 crystals), and the shear modulus 4%, mostly too high (57)."}, "notes": ["The constants are the independent ones, in Voigt's notation, with x along a and y in the plane of a and b.", "The first three moduli are a polycrystal's, as Hill's means of Reuss's and Voigt's bounds, and they give the sound speeds and the Debye temperature. The hydrostatic bulk modulus is a single crystal's, in the limit of zero pressure. The minimum conductivity is Cahill's estimate of what vibrations alone would carry in the same solid fully disordered, at high temperature, and isn't the crystal's.", "An elastically stable crystal can still have unstable vibrations.", "The values leave out spin–orbit coupling.", "The remaining notes are on the crystal's structure and ground state.", "r²SCAN puts the magnetic metals Cr, Fe and Co too low in energy beside many of their compounds, so one that has been made can seem unstable, most of all where that element is among its competing phases.", "In an intermetallic compound, boride, carbide or silicide of a transition metal, the gap in r²SCAN can be too wide as well as too narrow."], "values": {"bulk_modulus_GPa": 222, "shear_modulus_GPa": 136, "young_modulus_GPa": 339, "poisson_ratio": 0.25, "elastically_stable": true, "elastic_constants_GPa": {"C11": 405, "C12": 122, "C13": 138, "C33": 394, "C44": 141, "C66": 130}, "density_g_per_cm3": 11.7, "hydrostatic_bulk_modulus_GPa": 222, "bulk_modulus_bounds_GPa": [222, 222], "shear_modulus_bounds_GPa": [136, 136], "universal_anisotropy_index": 0.01, "bulk_over_shear_modulus": 1.63, "young_moduli_along_x_y_z_GPa": [341, 341, 322], "linear_compressibilities_along_x_y_z_per_TPa": [1.51, 1.51, 1.48], "longitudinal_sound_speed_km_per_s": 5.89, "transverse_sound_speed_km_per_s": 3.42, "mean_sound_speed_km_per_s": 3.79, "debye_temperature_K": 470, "minimum_lattice_thermal_conductivity_W_per_m_K": 1.2}, "structure": {"cell": {"a": 4.273, "c": 6.06}, "sites": [["Hf", "1a", 0, 0, 0], ["Ti", "1c", 0.5, 0.5, 0.5], ["Fe", "2g", 0, 0.5, 0.2591], ["Ir", "2g", 0, 0.5, 0.741], ["Al", "1b", 0.5, 0.5, 0], ["Al", "1d", 0, 0, 0.5]], "relaxed_in": "r²SCAN", "starting_structure": "a calculated one from the Open Quantum Materials Database"}, "ground_state": {"method": "r²SCAN", "program": "dft", "energy_above_hull_meV_per_atom": 33, "magnetic_order": "none"}, "run_times": {"this_property": ["r²SCAN relaxation in a fixed cell for the elastic constants, 4 runs (8 atoms, 490 k-points): from 17 s (3 steps) to 36 s (4 steps) on 16 vCPUs (AMD EPYC), summing to 1.7 min."]}}